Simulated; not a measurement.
{"formula": "BaTm2CuO5", "space_group": "Pnma", "property": "relaxed structure and ground state", "method": {"name": "r²SCAN0", "program": "our DFT code", "in_general": "The crystal is relaxed with density functional theory in our DFT code, a plane-wave PAW code, using r²SCAN0, a hybrid of r²SCAN with a quarter of exact exchange, with spin. DFT starts from a learned potential's guess (PET-MAD or PET-OMat) where that lies near the starting structure, and from the starting structure too where the guess goes far. A few collinear magnetic orders are tried wherever a moment survives, and the relaxation keeps the starting symmetry unless such an order lowers it. All this is at 0 K, for perfectly ordered crystals, without zero-point energy, spin–orbit coupling, a Hubbard U or long-range dispersion forces. Here r²SCAN relaxes each crystal first and searches its magnetic orders. r²SCAN0 then relaxes it again on a coarser k-mesh, and its energy is corrected to the usual mesh by the change that r²SCAN shows between the two. In HSE06, where we tested it, that leaves an error of about 2 meV per atom in an insulator, and up to 20 in a metal. Where both functionals give a crystal no moments and a gap of over 0.15 eV, and r²SCAN shows that the coarser mesh displaces its structure, that is corrected in the same way.", "caveats": ["Tm's empty 4f level may really lie below the conduction band, and narrow the gap.", "Holding 4f in the core can leave false steps in formation energy against La and Lu, which keep it in the valence. We haven't measured them in r²SCAN0. A frozen 4f shell overstates the lanthanides' contraction. In our r²SCAN tests against measured cells, insulators' volumes were typically 2% too large with Pr or Nd and 1 to 2% too small with Dy to Tm, against 0.5% too large with Y, La or Lu.", "Our PAW files hold the 4f electrons of Tm in the core, as those of a trivalent ion, so its 4f moments and levels are left out unless a method treats that shell by name."]}, "notes": ["Tm is calculated as trivalent, with its 4f electrons held in the core, so their moment and levels are left out. Its PAW file is pslibrary's, regenerated by Quantum ESPRESSO 7.5's atomic code with an added f projector that was set by agreement with VASP."], "values": {"volume_Å3_per_atom": 12.96, "density_g_per_cm3": 8.81, "formation_energy_eV_per_atom": -3.131, "band_gap_eV": 5.28, "least_direct_gap_eV": 5.28, "magnetic_order_without_4f_moments": "antiferromagnetic", "net_spin_moment_without_4f_moments_μB_per_formula_unit": 0.0, "largest_atomic_spin_moment_without_4f_moments_μB": 0.75}, "structure": {"cell": {"a": 11.959, "b": 5.57, "c": 7.004}, "sites": [["Ba", "4c", 0.096, 0.25, 0.0708], ["Tm", "4c", 0.2117, 0.25, 0.6176], ["Tm", "4c", 0.4261, 0.25, 0.8976], ["Cu", "4c", 0.34, 0.25, 0.2871], ["O", "4c", 0.3982, 0.25, 0.5845], ["O", "8d", 0.0679, 0.5051, 0.6632], ["O", "8d", 0.2276, 0.0031, 0.359]], "relaxed_in": "r²SCAN0", "starting_structure": "a calculated one from the Materials Project", "before_relaxation": {"space_group": "Pnma", "cell": {"a": 12.129, "b": 5.649, "c": 7.139}, "sites": [["Ba", "4c", 0.0961, 0.25, 0.0691], ["Tm", "4c", 0.213, 0.25, 0.6134], ["Tm", "4c", 0.4261, 0.25, 0.8972], ["Cu", "4c", 0.3392, 0.25, 0.2818], ["O", "4c", 0.3989, 0.25, 0.5869], ["O", "8d", 0.0682, 0.5034, 0.6592], ["O", "8d", 0.2277, 0.0021, 0.3574]]}}, "notes_on_the_results": {"notes": ["Relaxed BaTm₂CuO₅: space group Pnma, 36 atoms in the primitive cell, 12.96 Å³ per atom, 8.81 g/cm³", "Neighbours: Ba has 11 O at 2.60 to 3.21 Å and 2 Cu at 3.22 and 3.29 Å. Tm1 has 7 O at 2.24 to 2.32 Å. Tm2 has 7 O at 2.22 to 2.33 Å and 1 Cu at 2.92 Å. Cu has 5 O (2 at 1.96, 2 at 1.99 and 1 at 2.20 Å) and 2 Tm at 2.78 and 2.92 Å [CuO₅ square pyramid]. O1 has 1 Cu at 2.20 Å, 2 Tm at 2.22 and 2.24 Å and 3 Ba (1 at 2.60 and 2 at 2.79 Å). O2 and O3 have 1 Cu at 1.96 to 1.99 Å, 3 Tm at 2.25 to 2.33 Å and 2 Ba at 2.91 to 3.21 Å. The shortest Tm–Tm distance is 3.23 Å, Ba–Tm 3.46 Å and Ba–Ba 3.74 Å.", "Formation energy: −3.131 eV per atom, from bcc Ba (space group Im-3m), hcp Tm (space group P6_3/mmc, with weak ferromagnetic 5d moments in r²SCAN0), fcc Cu (space group Fm-3m) and O₂ molecules.", "Holding 4f in the core can leave false steps in formation energy against La and Lu, which keep it in the valence. We haven't measured them in r²SCAN0. A frozen 4f shell overstates the lanthanides' contraction. In our r²SCAN tests against measured cells, insulators' volumes were typically 2% too large with Pr or Nd and 1 to 2% too small with Dy to Tm, against 0.5% too large with Y, La or Lu. Tm's empty 4f level may really lie below the conduction band, and narrow the gap.", "Magnetism: antiferromagnetic, with no net moment. Spins are opposed in half of the Cu–Cu pairs at 4.97 Å and in all at 5.57 Å. The spins form alternating (011) layers, 4.4 Å apart. The moments within atomic spheres, whose radii are about 0.4 of each atom's shortest bond and so grow with it, are Cu ±0.75, O2 ±0.07, O3 ±0.07 μB. Tm's 4f moment is left out, since its 4f electrons are held in the core. r²SCAN searched the magnetic orders from 14 collinear starts, and its best with opposed spins was then relaxed in r²SCAN0, as were parallel spins. In r²SCAN0 it lies 5.2 meV per Cu below them. The hybrid's coarser k-mesh shifts r²SCAN's own difference between the two by 8 meV per Cu, and may shift the hybrid's by much of that. So that difference isn't given as the energy between orders. In r²SCAN itself, the best order with opposed spins lies 11.0 meV per Cu below parallel spins.", "r²SCAN had relaxed the crystal to 13.14 Å³ per atom.", "Band gap (r²SCAN0): 5.28 eV, direct. That is in the zone of the magnetic cell, which is twice as large as the crystal's primitive cell and folds its bands. On this structure r²SCAN's gap is 1.60 eV, and direct."]}, "run_times": {"this_calculation": ["The learned potential PET-OMat, first guess at the structure, which DFT may not use (36 atoms): 10 s on 4 vCPUs (AMD EPYC).", "Our DFT code, r²SCAN single point, 24 runs (spin-polarised): from 9 s (36 atoms, 24 k-points, light settings) to 2.1 min (72 atoms, 48 k-points) on 16 vCPUs, summing to 15 min.", "Our DFT code, r²SCAN single point, 2 runs (36 atoms): 14 s (24 k-points, light settings) and 22 s (6 k-points, spin-polarised) on 4 vCPUs (AMD EPYC).", "Our DFT code, r²SCAN relaxation (36 atoms, 48 k-points, spin-polarised, 5 steps): 39 s on 16 vCPUs (Intel Xeon).", "Our DFT code, r²SCAN0 single point, 2 runs (72 atoms, 3 k-points, spin-polarised): 7.3 to 8.5 min each on 32 vCPUs.", "Our DFT code, r²SCAN0 single point, 2 runs (36 atoms, 6 k-points, spin-polarised): 2.8 to 6.4 min each on 16 vCPUs.", "Our DFT code, PBEsol+U single point, 2 runs (72 atoms, 4 k-points, spin-polarised): 25 to 29 s each on 16 vCPUs (AMD EPYC).", "Our DFT code, PBEsol+U single point, 2 runs (36 atoms, 8 k-points, spin-polarised): 27 to 32 s each on 4 vCPUs (AMD EPYC).", "Our DFT code, PBEsol+U search for the lowest filling of the orbitals, 2 runs (spin-polarised, light settings): 23 s (36 atoms, 8 k-points) and 52 s (72 atoms, 4 k-points) on 4 vCPUs (AMD EPYC).", "Our DFT code, r²SCAN0 relaxation (72 atoms, 3 k-points, spin-polarised, 7 steps): 50 min on 32 vCPUs (Intel Xeon).", "Our DFT code, r²SCAN0 relaxation (36 atoms, 6 k-points, spin-polarised, 6 steps): 13 min on 16 vCPUs (AMD EPYC).", "Our DFT code, r²SCAN single point with band energies, 3 runs (72 atoms, 48 k-points, spin-polarised): from 85 s (bands at 22 k-points) to 2.5 min (bands at 55 k-points) on 16 vCPUs (AMD EPYC), summing to 5.8 min.", "Our DFT code, r²SCAN0 single point with band energies (72 atoms, 4 k-points, bands at 3 k-points, spin-polarised): 15 min on 32 vCPUs (AMD EPYC).", "Together these used 55 vCPU-hours."]}}